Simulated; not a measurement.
{"formula": "HfCo3B2", "space_group": "P6/mmm", "property": "Bader charges", "method": {"name": "r²SCAN, with Bader's analysis of the density", "program": "our DFT code", "known_error": "In our tests on over 100 crystals, our DFT code's and VASP's mean charges of an element differed by 0.01 e in the median, and by about 0.3 e at most, in perchlorates, where our DFT code's match a calculation with all the electrons."}, "notes": ["A Bader charge is not an oxidation state: in a salt it's usually smaller, and in an alloy it also counts how the atoms share the space.", "Our own script averages the atoms' charges, and gives any maximum of the density on a bond between two like atoms of a non-metal or metalloid to those atoms.", "Electrons between the atoms, as in an electride, count as an atom's unless the density has a maximum there.", "The values leave out spin–orbit coupling.", "The remaining notes are on the crystal's structure and ground state.", "A real form can lie above another if it is made at high pressure or temperature. DFT can also misrank two forms, as r²SCAN puts rutile above anatase, and hcp Co above bcc.", "r²SCAN puts the magnetic metals Cr, Fe and Co too low in energy beside many of their compounds, so one that has been made can seem unstable, most of all where that element is among its competing phases."], "caution": "The crystal's structure or ground state is in some doubt; see the notes after the results.", "values": {"mean_charges_e": {"Hf": 1.81, "Co": -0.3, "B": -0.45}, "mean_basin_volumes_Å3": {"Hf": 12.2, "Co": 10.7, "B": 7.9}}, "structure": {"cell": {"a": 4.791, "c": 3.025}, "sites": [["Hf", "1a", 0, 0, 0], ["Co", "3g", 0.5, 0, 0.5], ["B", "2c", "1/3", "2/3", 0]], "relaxed_in": "r²SCAN", "starting_structure": "a measured one from the Crystallography Open Database"}, "ground_state": {"method": "r²SCAN", "program": "our DFT code", "energy_above_hull_meV_per_atom": 47, "magnetic_order": "none"}, "notes_on_the_results": {"notes": ["The remaining notes are on the crystal's structure and ground state.", "Another structure of this formula, one from the Materials Project in space group R-3m, lies 15 meV per atom below the crystal."]}, "run_times": {"this_property": ["Our DFT code, r²SCAN single point with Bader charges (6 atoms, 1,936 k-points): 25 s on 4 vCPUs (AMD EPYC)."]}}